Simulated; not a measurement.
{"formula": "HgCd3S4", "space_group": "P-43m", "property": "large polarons", "method": {"name": "r²SCAN+rVV10, by Fröhlich's model and Feynman's solution of it, from the band masses, the Born charges and the vibrations at Γ, with the response to a field in r²SCAN", "program": "dft", "known_error": "In our tests on six simple semiconductors and halides, the electrons' coupling lay within 20% of the value that follows from measurements in five (listed by Devreese, arXiv:cond-mat/0004497) and was half of it in CuCl (whose measured phonon we took from memory), and holes, edges of d or f bands and compounds of Pb, Bi or Po weren't tested."}, "notes": ["Spin–orbit coupling is left out. Where the edge is made of the p, d or f levels of Hg, it can change a mass severalfold, and the other values change with the mass.", "Masses are in electron masses, at the polar phonons' energy from each band edge, and α is the Fröhlich coupling. The model leaves out short-range forces, which can trap a carrier whatever its α.", "The remaining notes are on the crystal's structure and ground state.", "Without spin–orbit coupling, a narrow gap in r²SCAN+rVV10 of a compound of Sb, Te, Hg or Tl can be too wide as well as too narrow."], "caution": "Some of these results are doubtful; see the notes after them.", "values": {"electron_frohlich_coupling": null, "electron_polaron_binding_meV": null, "electron_polaron_mass_m_e": null, "hole_frohlich_coupling": null, "hole_polaron_binding_meV": null, "hole_polaron_mass_m_e": null, "mean_longitudinal_polar_phonon_meV": null}, "structure": {"cell": {"a": 5.861}, "sites": [["Hg", "1a", 0, 0, 0], ["Cd", "3c", 0, 0.5, 0.5], ["S", "4e", 0.2518, 0.2518, 0.2518]], "relaxed_in": "r²SCAN+rVV10", "starting_structure": "a calculated one from the Alexandria database"}, "ground_state": {"method": "r²SCAN+rVV10", "program": "dft", "energy_above_hull_meV_per_atom": 15, "magnetic_order": "none"}, "notes_on_the_results": {"notes": ["A polar vibration is so soft that the coupling depends on small errors in the forces. The lowest polar one lies at 31 cm⁻¹, and its kinetic energy is 50% Hg and 40% Cd. Adding (2.5 meV)² to the square of each vibration's energy changes the coupling by more than our limit of 8%.", "ε∞ is 6.26 and ε₀ is 11.4, and 1/ε∞ − 1/ε₀, as a mean over directions, is 0.0722. The longitudinal polar modes that screen most lie between 17 and 36 meV. Of all this, only ε∞ counts as a value.", "Electrons, at Γ: the conductivity mass is 0.12, and α uses ⟨√m⟩² = 0.12. Summed over the polar modes, α is 0.58, and with a mean phonon of 27 meV the length √(ħ/2mω) is 34.5 Å. The polaron is bound by 16.0 meV, and its mass is 0.13. None of these numbers for the electrons counts as a value, since they rest on that soft vibration.", "Holes, at Γ: the conductivity mass is 0.85, and α uses ⟨√m⟩² = 0.72, over 3 bands. Summed over the polar modes, α is 1.45, and with a mean phonon of 27 meV the length √(ħ/2mω) is 13.9 Å. The polaron is bound by 40.4 meV, and its mass is 1.1. By direction and band, the masses run from about 0.11 to 2.7 or more, so one mass stands for them only roughly. None of these numbers for the holes counts as a value, since they rest on that soft vibration.", "With so narrow a calculated gap, ε∞ and a light band's mass can be far off, and the polarons' values with them."]}, "run_times": {"this_property": ["r²SCAN+rVV10 finite-difference Γ-point phonons with their ground state (8 atoms, 108 k-points): 24 s on 16 vCPUs (AMD EPYC).", "r²SCAN DFPT permittivity and Born charges with their ground state (8 atoms, 108 k-points, 500-point k-mesh for the density and further k-points of its own for the field's response): 65 s on 4 vCPUs (AMD EPYC).", "r²SCAN+rVV10 single point with band energies (8 atoms, 54 k-points, bands at 49 k-points): 11 s on 4 vCPUs (AMD EPYC).", "Together these used 11 vCPU-minutes."]}}